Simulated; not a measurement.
{"formula": "PbInO(AsO4)", "space_group": "C2/c", "property": "band gap", "method": {"name": "HSE06, without phonons or spin–orbit coupling, but for the values that name the coupling", "program": "dft", "known_error": "In our tests on 56 compounds of Tl, Pb or Bi, HSE06 without spin–orbit coupling missed the measured gap by 0.5 eV on average, and was usually too wide."}, "notes": ["HSE06's band edges were sought on its k-mesh, at points where the ground state's bands lie at or near their edges, and where its own levels pointed to a narrower gap. So a place that symmetry doesn't fix is usually taken from those bands, and is only rough.", "The change that spin–orbit coupling makes to the gap is from HSE06 made self-consistent with it.", "In our tests on 16 gaps under 4 eV, HSE06 with the coupling was 0.2 eV narrower than measured on average, and it can be 1 eV narrower in an ionic crystal.", "Coordinates of k are in the reciprocal axes of the conventional cell."], "structure": {"cell": {"a": 7.079, "b": 9.679, "c": 7.335, "beta": 113.72}, "sites": [["Pb", "4e", 0, 0.3172, 0.25], ["In", "4a", 0, 0, 0], ["As", "4e", 0, 0.6816, 0.25], ["O", "4e", 0, 0.0855, 0.25], ["O", "8f", 0.106, 0.2159, 0.6247], ["O", "8f", 0.1781, 0.4171, 0.9243]], "relaxed_in": "r²SCAN", "starting_structure": "a calculated one from the Alexandria database"}, "values": {"band_gap_eV": 4.73, "gap_type": "indirect", "valence_top_at": "Γ", "conduction_bottom_at": "near k = (0.3, 0.27, −0.19)", "least_direct_gap_eV": 4.78, "least_direct_gap_at": "near k = (0.26, 0.04, −0.18)", "band_gap_with_spin_orbit_eV": 4.55, "least_direct_gap_with_spin_orbit_eV": 4.62}, "ground_state": {"method": "r²SCAN", "program": "dft", "energy_above_hull_meV_per_atom": 2, "band_gap_eV": 3.88, "band_gap_with_spin_orbit_eV": 3.73, "magnetic_order": "none"}, "run_times": {"this_property": ["HSE06 single point with band energies, 2 runs (16 atoms): 22 s (24 k-points, bands at 5 k-points) and 30 s (3×3×3 k-mesh, bands at 4 k-points) on 16 vCPUs (Intel Xeon).", "HSE06+SOC single point with band energies (16 atoms, 3×3×3 k-mesh, bands at 4 k-points): 3.8 min on 16 vCPUs (Intel Xeon).", "Together these used 75 vCPU-minutes."]}}